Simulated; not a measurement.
{"formula": "PdTcF6", "space_group": "R-3", "property": "magnetic ordering temperature, exchange couplings and magnons", "method": {"name": "r²SCAN fit to collinear orders' energies, with a classical Monte Carlo", "program": "The DFT code and UppASD 6.0.2", "known_error": "On insulators in our tests, it came within a quarter of the measured ordering temperature for 8 of 17, and was mostly too high."}, "notes": ["The couplings are from the energies of collinear orders, with the relaxed crystal held. 18 runs were made, in cells of up to 32 atoms. The k-meshes have 24 to 98 points.", "In a ferrimagnet the Curie–Weiss temperature describes only the susceptibility far above the transition, and says little about the transition itself.", "The Curie–Weiss temperature is much rougher than an ordering temperature, and can have the wrong sign where couplings compete.", "A coupling's neighbours are the number of such pairs that an atom of its first site has, on average.", "The remaining notes are on the crystal's structure and ground state.", "r²SCAN can choose the wrong magnetic order, or give one to a crystal that really has none."], "caution": "The crystal's structure or ground state is in some doubt; see the notes after the results.", "structure": {"cell": {"a": 5.091, "c": 14.336}, "sites": [["Pd", "3a", 0, 0, 0], ["Tc", "3b", 0, 0, 0.5], ["F", "18f", -0.0226, 0.3356, 0.9118]], "relaxed_in": "r²SCAN", "starting_structure": "a calculated one from the Open Quantum Materials Database"}, "values": {"curie_temperature_K": 285, "mean_field_temperature_K": 404, "curie_weiss_temperature_K": -404, "model_keeps_the_order": true, "magnon_bandwidth_meV": 106, "spin_wave_stiffness_meV_Å2": 896, "exchange_stiffness_pJ_per_m": 3.3, "mean_spins_with_what_they_induce_μB": {"Pd": 2.0, "Tc": 3.0}, "chief_couplings": [{"pair": "Pd–Tc", "distance_Å": 3.79, "neighbours": 6, "spins": "opposed", "J_meV": -18.1}, {"pair": "Tc–Tc", "distance_Å": 5.09, "neighbours": 6, "spins": "parallel", "J_meV": -0.2}, {"pair": "Tc–Tc", "distance_Å": 5.61, "neighbours": 6, "spins": "parallel", "J_meV": -0.31}, {"pair": "Tc–Tc", "distance_Å": 7.58, "neighbours": 6, "spins": "parallel", "J_meV": -0.35}, {"pair": "Pd–Pd", "distance_Å": 7.58, "neighbours": 6, "spins": "parallel", "J_meV": -0.46}]}, "ground_state": {"method": "r²SCAN", "program": "dft", "energy_above_hull_meV_per_atom": 0, "magnetic_order": "ferrimagnetic"}, "notes_on_the_results": {"notes": ["They are fitted to E = −Σ J e·e over pairs of unit vectors, so a positive J favours parallel spins. There are 9 couplings, out to 7.6 Å, which take in those of longer bonds. Of the couplings, 4 are too small to tell from none, and taken as none. The fit misses the energies by 0.18 meV per spin, where those energies span 110 meV per spin.", "All of one atom's couplings add up to: Pd +106, Tc +103 meV. In such a sum each counts as positive where it favours this order. In the model, parallel spins lie 108 meV per spin above this order, with the structure held.", "In the model this order is stable against every small turn, so no spiral, canting or other order lies lower.", "The magnons are from linear spin-wave theory without anisotropy. Their stiffness is the geometric mean of three principal values that run from 820 to 1100 meV Å².", "With the same couplings, quantum spins that all had one S would have mean-field and Curie–Weiss temperatures (S + 1)/S times as large as these classical ones. But the model's moments differ in size, and if the real spins do too, no such factor holds.", "The remaining notes are on the crystal's structure and ground state.", "Without a U, the gap in r²SCAN of a compound with moments on an open d shell can be several times too narrow."]}, "run_times": {"this_property": ["r²SCAN single point, 6 runs (spin-polarised): from 7 s to 16 s (both of those: 16 atoms, 49 k-points) on 4 vCPUs, summing to 71 s.", "r²SCAN single point, 12 runs (spin-polarised): from 5 s (16 atoms, 48 k-points) to 32 s (32 atoms, 24 k-points) on 16 vCPUs, summing to 2.5 min.", "UppASD, classical Heisenberg Monte Carlo temperature scan with the model's ground state and spin waves (2 spins and 18 couplings per cell, supercells of some thousands of spins): 18 s on 16 vCPUs (AMD EPYC).", "Together these used 50 vCPU-minutes."]}}